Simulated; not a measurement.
{"formula": "PbMnSn2Cl8", "space_group": "P-1", "property": "relaxed structure and formation energy", "method": {"name": "r²SCAN+U+rVV10 (U = 1.7 eV on Mn)", "program": "dft", "known_error": "On oxides and halides with a U in our tests, it missed measured formation enthalpies by 0.03 eV per atom and volumes by 2% on average. Its competing phases and elements may have used any of our builds. Put on one zero, their energies agreed within 0.13 meV per atom in nine of ten, but about one magnetic run in fifty ended in another state."}, "notes": ["A learned potential took the relaxation's first steps, and DFT finished it. No distortion of lower symmetry was looked for, except any that an order of spins or orbitals brings, so the crystal may be unstable against one.", "The values with spin–orbit coupling rest on a further run, with no atom moved and the spins started along c. All the others leave it out. In our tests on four compounds of Pb, formation energies lay 0.12 eV per atom below measured enthalpies on average without the coupling, and 0.03 below with it.", "The hull is built from a list of measured and predicted phases of these elements, in the same method. Most of those were relaxed by a learned potential and then loosely by DFT, which in a few left the potential's cell as it was.", "The energies of the metals with a U, and of O₂, F₂ and Cl₂, each have a shift that is fitted to measured formation enthalpies.", "A label such as Cl1 counts that element's sites, in the structure's order.", "The formation energy is relative to fcc Pb, Mn's fitted energy, grey Sn and Cl₂'s fitted energy.", "Our list of phases has no other structure of this formula, so none was compared.", "Its gap is called direct or indirect in the zone of the magnetic cell, which is twice as large as the crystal's primitive cell and folds its bands.", "In our tests on five chlorides and bromides, the gap in r²SCAN with a U was up to 1.5 eV too narrow.", "With spin–orbit coupling a gap in r²SCAN+U+rVV10 is usually too narrow, so it needn't be nearer the real one than the gap without.", "r²SCAN+U+rVV10 can choose the wrong magnetic order, or give one to a crystal that really has none."], "caution": "Some of these results are doubtful; see the notes after them.", "structure": {"cell": {"a": 5.966, "b": 6.658, "c": 8.444, "alpha": 88.52, "beta": 92.37, "gamma": 89.07}, "sites": [["Pb", "1a", 0, 0, 0], ["Mn", "1b", 0, 0, 0.5], ["Sn", "2i", 0.5165, 0.48, 0.2652], ["Cl", "2i", 0.2087, 0.8161, 0.2861], ["Cl", "2i", 0.2733, 0.8978, 0.7337], ["Cl", "2i", 0.2242, 0.3137, 0.4513], ["Cl", "2i", 0.2592, 0.3585, 0.0291]], "relaxed_in": "r²SCAN+U+rVV10 (U = 1.7 eV on Mn)", "before_relaxation": {"source": "a calculated one from the Alexandria database", "space_group": "P-1", "cell": {"a": 6.398, "b": 6.661, "c": 8.464, "alpha": 89.45, "beta": 89.92, "gamma": 89.15}, "sites": [["Pb", "1a", 0, 0, 0], ["Mn", "1b", 0, 0, 0.5], ["Sn", "2i", 0.4927, 0.4883, 0.2645], ["Cl", "2i", 0.2018, 0.8252, 0.2806], ["Cl", "2i", 0.2298, 0.8544, 0.7223], ["Cl", "2i", 0.2464, 0.3035, 0.48], ["Cl", "2i", 0.2763, 0.3399, 0.0184]]}}, "values": {"formation_energy_eV_per_atom": -1.266, "energy_above_hull_meV_per_atom": 62, "band_gap_eV": 3.24, "gap_is_direct": false, "least_direct_gap_eV": 3.29, "density_g_per_cm3": 3.88, "volume_Å3_per_atom": 27.92, "magnetic_order": "antiferromagnetic", "kind_of_order_is_decided_in_this_method": true, "net_moment_μB_per_formula_unit": 0.0, "formation_energy_with_spin_orbit_eV_per_atom": -1.234, "band_gap_with_spin_orbit_eV": 2.71, "dimensions_of_bonding": 3, "is_polar": false, "nearest_neighbours_Å": {"Mn–Cl": 2.53, "Sn–Cl": 2.62, "Pb–Cl": 2.88}, "neighbours": {"Pb": "6 Cl (2 at 2.88, 2 at 2.90 and 2 at 2.92 Å) [PbCl₆ octahedron, angles 72 to 108°]", "Mn": "6 Cl (2 at 2.53, 2 at 2.56 and 2 at 2.58 Å) [MnCl₆ octahedron, angles 83 to 97°]", "Sn": "6 Cl at 2.62 to 3.15 Å [SnCl₆ octahedron, uneven bonds, angles 76 to 104°]", "Cl1 and Cl2": "1 Mn at 2.56 to 2.58 Å, 1 Sn at 2.79 to 2.89 Å and 1 Pb at 2.90 to 2.92 Å", "Cl3": "1 Mn at 2.53 Å and 2 Sn at 2.63 and 3.15 Å", "Cl4": "2 Sn at 2.62 and 3.05 Å and 1 Pb at 2.88 Å"}, "shortest_distances_of_other_pairs_Å": {"Sn–Sn": 3.99}, "lowest_mixture_of_other_formulas": [{"formula": "SnCl2", "space_group": "Pnma", "share_of_atoms": 0.5, "formation_energy_eV_per_atom": -1.144, "structure_is_from": "the Materials Project"}, {"formula": "MnCl2", "space_group": "R-3m", "share_of_atoms": 0.25, "formation_energy_eV_per_atom": -1.635, "structure_is_from": "the Materials Project"}, {"formula": "PbCl2", "space_group": "Pnma", "share_of_atoms": 0.25, "formation_energy_eV_per_atom": -1.389, "structure_is_from": "the Materials Project"}], "energy_above_that_mixture_meV_per_atom": 62}, "notes_on_the_results": {"notes": ["The lowest orders that were compared lie within 1 meV per magnetic atom of each other, so in this method the crystal would order only below about 10 K, if at all, unless other pairs of spins couple more strongly.", "The crystal's relaxation moved far from the starting structure.", "Through its 6 Cl, Pb shares edges with 2 Mn, and corners with 8 Sn. Through its 6 Cl, Mn shares edges with 2 Pb, and corners with 8 Sn. Through its 6 Cl, Sn shares edges with 2 Sn, and corners with 4 Pb and 4 Mn.", "Occupations of the d shells' natural orbitals, out of 1 for each spin, with U = 1.7 eV on Mn: Mn, majority 1.00 × 3, 0.99 × 2 and minority 0.09 × 2, 0.03, 0.02 × 2."]}, "run_times": {"relaxation_and_ground_state": ["The learned potential PET-OMat, first guess at the structure, which DFT may not use (12 atoms): 5 s on 4 vCPUs (AMD EPYC).", "r²SCAN+U+rVV10 single point, 18 runs (spin-polarised): from 5 s (12 atoms, 36 k-points) to 23 s (24 atoms, 16 k-points, light settings) on 16 vCPUs, summing to 3.5 min.", "r²SCAN+U+rVV10 relaxation, 5 runs (spin-polarised): from 17 s (12 atoms, 32 k-points, 2 steps) to 55 s (12 atoms, 36 k-points, 13 steps) on 16 vCPUs (Intel Xeon), summing to 3.0 min.", "r²SCAN+U+rVV10 single point with band energies, 4 runs (24 atoms, spin-polarised): from 18 s (12 k-points, bands at 15 k-points) to 3.0 min (60 k-points, bands at 97 k-points) on 16 vCPUs, summing to 5.2 min.", "r²SCAN+U+rVV10+SOC single point with band energies, 2 runs (24 atoms, 12 k-points): 43 s (bands at 15 k-points) and 55 s (with a search for the band edges over many further k-points) on 16 vCPUs.", "Together these used 3.6 vCPU-hours."]}}